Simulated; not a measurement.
{"formula": "Hf8Zn2C3N3", "space_group": "P-3m1", "property": "relaxed structure and formation energy", "method": {"name": "r²SCAN", "program": "dft", "known_error": "On alloys and other crystals with few anions or none in our tests, it missed measured formation enthalpies by 0.05 eV per atom and volumes by 1.5% on average. Its competing phases and elements may have used any of our builds. Put on one zero, their energies agreed within 0.13 meV per atom in nine of ten, but about one magnetic run in fifty ended in another state."}, "notes": ["A learned potential took the relaxation's first steps, and DFT finished it. No distortion of lower symmetry was looked for, except any that an order of spins or orbitals brings, so the crystal may be unstable against one.", "The values with spin–orbit coupling rest on a further run, with no atom moved. All the others leave it out.", "The hull is built from a list of measured and predicted phases of these elements, in the same method. Most of those were relaxed by a learned potential and then loosely by DFT, which in a few left the potential's cell as it was.", "In our tests the cohesive energies of 22 transition metals missed by 0.4 eV per atom on average, and a compound carries its elements' errors in proportion.", "The states at the Fermi level are averaged over about 0.1 eV.", "A label such as Hf1 counts that element's sites, in the structure's order.", "The formation energy is relative to hcp Hf, hcp Zn, graphite and N₂ molecules.", "Our list of phases has no other structure of this formula, so none was compared."], "structure": {"cell": {"a": 3.251, "c": 24.439}, "sites": [["Hf", "2c", 0, 0, 0.1603], ["Hf", "2c", 0, 0, 0.3434], ["Hf", "2d", "1/3", "2/3", 0.0533], ["Hf", "2d", "1/3", "2/3", 0.4454], ["Zn", "2d", "1/3", "2/3", 0.2532], ["C", "1a", 0, 0, 0], ["C", "2d", "1/3", "2/3", 0.8875], ["N", "1b", 0, 0, 0.5], ["N", "2d", "1/3", "2/3", 0.6053]], "relaxed_in": "r²SCAN", "before_relaxation": {"source": "a calculated one from the Open Quantum Materials Database", "space_group": "P-3m1", "cell": {"a": 3.253, "c": 24.508}, "sites": [["Hf", "2c", 0, 0, 0.1599], ["Hf", "2c", 0, 0, 0.3438], ["Hf", "2d", "1/3", "2/3", 0.0531], ["Hf", "2d", "1/3", "2/3", 0.4456], ["Zn", "2d", "1/3", "2/3", 0.253], ["C", "1a", 0, 0, 0], ["C", "2d", "1/3", "2/3", 0.888], ["N", "1b", 0, 0, 0.5], ["N", "2d", "1/3", "2/3", 0.6056]]}}, "values": {"formation_energy_eV_per_atom": -1.164, "energy_above_hull_meV_per_atom": 91, "cohesive_energy_eV_per_atom": 6.85, "band_gap_eV": 0.0, "states_at_fermi_level_per_eV_per_atom": 0.29, "unenhanced_sommerfeld_coefficient_mJ_per_K2_per_mol_of_atoms": 0.68, "density_g_per_cm3": 12.15, "volume_Å3_per_atom": 13.98, "magnetic_order": "none", "formation_energy_with_spin_orbit_eV_per_atom": -1.163, "band_gap_with_spin_orbit_eV": 0.0, "states_at_fermi_level_with_spin_orbit_per_eV_per_atom": 0.29, "dimensions_of_bonding": 3, "is_polar": false, "nearest_neighbours_Å": {"Hf–C": 2.21, "Hf–N": 2.25, "Hf–Zn": 2.9}, "neighbours": {"Hf1": "3 C at 2.21 Å, 3 Zn at 2.94 Å and 9 Hf (3 at 3.22 and 6 at 3.25 Å)", "Hf2": "3 N at 2.26 Å, 3 Zn at 2.90 Å and 9 Hf (3 at 3.12 and 6 at 3.25 Å)", "Hf3": "6 C (3 at 2.28 and 3 at 2.37 Å) and 12 Hf (3 at 3.21, 3 at 3.22 and 6 at 3.25 Å) [HfC₆ octahedron]", "Hf4": "6 N (3 at 2.25 and 3 at 2.30 Å) and 12 Hf (3 at 3.12, 6 at 3.25 and 3 at 3.26 Å) [HfN₆ octahedron]", "Zn": "6 Hf (3 at 2.90 and 3 at 2.94 Å) and 6 Zn at 3.25 Å [anticuboctahedron]", "C1 and C2": "6 Hf at 2.21 to 2.37 Å", "N1": "6 Hf at 2.30 Å", "N2": "6 Hf (3 at 2.25 and 3 at 2.26 Å)"}, "lowest_mixture_of_other_formulas": [{"formula": "Hf3C2N", "space_group": "Immm", "share_of_atoms": 0.375, "formation_energy_eV_per_atom": -1.428, "structure_is_from": "Alexandria"}, {"formula": "Hf2CN", "space_group": "I4_1/amd", "share_of_atoms": 0.25, "formation_energy_eV_per_atom": -1.568, "structure_is_from": "our own calculations"}, {"formula": "Hf3Zn3N", "space_group": "Fd-3m", "share_of_atoms": 0.219, "formation_energy_eV_per_atom": -0.796, "structure_is_from": "the Materials Project"}, {"formula": "Hf3ZnN", "space_group": "Cmcm", "share_of_atoms": 0.156, "formation_energy_eV_per_atom": -0.98, "structure_is_from": "the Materials Project"}], "energy_above_that_mixture_meV_per_atom": 91}, "notes_on_the_results": {"notes": ["Through its 0 to 6 C and 0 to 6 N, each Hf shares edges with 3 to 12 Hf, and corners with 6 to 9 Hf (Hf–C/N–Hf 92 to 180°). That count leaves out Zn.", "No lower state came from starting with parallel or opposed spins."]}, "run_times": {"relaxation_and_ground_state": ["The learned potential PET-MAD, first guess at the structure, which DFT may not use (16 atoms): 11 s on 4 vCPUs (Intel Xeon).", "r²SCAN single point, 3 runs (16 atoms): from 18 s (49 k-points, spin-polarised) to 25 s (288 k-points, light settings) on 4 vCPUs (Intel Xeon), summing to 61 s.", "r²SCAN single point, 10 runs: from 9 s (16 atoms, 225 k-points, spin-polarised, light settings) to 1.7 min (32 atoms, 144 k-points, spin-polarised, light settings) on 16 vCPUs (Intel Xeon), summing to 6.0 min.", "r²SCAN relaxation (16 atoms, 225 k-points, 6 steps): 18 s on 16 vCPUs (Intel Xeon).", "r²SCAN single point with band energies (16 atoms, 288 k-points, bands at 131 k-points): 34 s on 16 vCPUs (Intel Xeon).", "r²SCAN single point with density of states (16 atoms, 144 k-points, 1,152-point k-mesh for the density of states): 20 s on 16 vCPUs (Intel Xeon).", "r²SCAN+SOC single point with density of states (16 atoms, 144 k-points, 1,152-point k-mesh for the density of states): 65 s on 16 vCPUs (Intel Xeon).", "Together these used 2.3 vCPU-hours."]}}